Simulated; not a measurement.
{"formula": "La5Ga2Bi2", "space_group": "Cmce", "property": "Bader charges", "method": {"name": "r²SCAN+rVV10, with Bader's analysis of the density", "program": "our DFT code", "known_error": "In our tests on over 100 crystals, our DFT code's and VASP's mean charges of an element differed by 0.01 e in the median, and by about 0.3 e at most, in perchlorates, where our DFT code's match a calculation with all the electrons."}, "notes": ["Sites are numbered by element in the order of the structure's list, and are given only where an element's atoms differ by 0.05 e or more.", "A Bader charge is not an oxidation state: in a salt it's usually smaller, and in an alloy it also counts how the atoms share the space.", "Our own script averages the atoms' charges, and gives any maximum of the density on a bond between two like atoms of a non-metal or metalloid to those atoms.", "Electrons between the atoms, as in an electride, count as an atom's unless the density has a maximum there.", "The values leave out spin–orbit coupling.", "The remaining notes are on the crystal's structure and ground state.", "r²SCAN+rVV10 can give a metal moments that are too large, or that the real one lacks, and can choose the wrong order."], "structure": {"cell": {"a": 16.253, "b": 8.455, "c": 8.452}, "sites": [["La", "4a", 0, 0, 0], ["La", "16g", 0.1302, 0.1736, 0.3291], ["Ga", "8f", 0, 0.1176, 0.6167], ["Bi", "8d", 0.2065, 0, 0]], "relaxed_in": "r²SCAN+rVV10", "starting_structure": "a calculated one from the Alexandria database"}, "values": {"mean_charges_e": {"La": 1.32, "Ga": -1.68, "Bi": -1.61}, "charges_of_unlike_sites_e": {"La1": 1.16, "La2": 1.35}, "mean_basin_volumes_Å3": {"La": 26.4, "Ga": 33.7, "Bi": 45.4}}, "ground_state": {"method": "r²SCAN+rVV10", "program": "our DFT code", "energy_above_hull_meV_per_atom": 15, "magnetic_order": "ferromagnetic"}, "run_times": {"this_property": ["Our DFT code, r²SCAN+rVV10 single point with Bader charges (18 atoms, 144 k-points, spin-polarised): 80 s on 16 vCPUs (AMD EPYC)."]}}